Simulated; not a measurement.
{"formula": "Fe3Ni13", "space_group": "Amm2", "property": "electric field gradients and quadrupole couplings", "method": {"name": "r²SCAN", "program": "dft", "known_error": "In our tests on 74 crystals, none a known magnet or with a U, 83 quadrupole couplings lay typically 10% from the measured ones, but small ones can be far off, and in four salts with nearly degenerate d orbitals Fe's Mössbauer splittings were mostly 1.6 to 3 times too large."}, "notes": ["The gradients are those of the magnetic state, whose order, uneven filling of the orbitals or slight distortion can give a site a gradient or an asymmetry that the structure's symmetry forbids. An NQR line leaves out the hyperfine field of that order, which would split it.", "The remaining notes are on the crystal's structure and ground state.", "r²SCAN puts the magnetic metals Cr, Fe and Co too low in energy beside many of their compounds, so one that has been made can seem unstable, most of all where that element is among its competing phases.", "r²SCAN can give a metal moments that are too large, or that the real one lacks, and can choose the wrong order."], "caution": "Some of these results are doubtful; see the notes after them.", "structure": {"cell": {"a": 4.953, "b": 8.096, "c": 8.598}, "sites": [["Fe", "2a", 0, 0, 0], ["Fe", "4c", 0.2498, 0, 0.2626], ["Ni", "2a", 0, 0, 0.5106], ["Ni", "2b", 0.5, 0, 0.0099], ["Ni", "2b", 0.5, 0, 0.5107], ["Ni", "4c", 0.2515, 0, 0.7593], ["Ni", "4d", 0, 0.2492, 0.1735], ["Ni", "4e", 0.5, 0.2487, 0.1741], ["Ni", "8f", 0.2512, 0.2492, 0.4254]], "relaxed_in": "r²SCAN", "starting_structure": "a calculated one from the Alexandria database"}, "values": {"sites": null}, "ground_state": {"method": "r²SCAN", "program": "dft", "energy_above_hull_meV_per_atom": 75, "magnetic_order": "ferromagnetic"}, "notes_on_the_results": {"notes": ["The gradients are for atoms at rest. Vzz is the tensor's principal value of largest size, in 10²¹ V/m², and η its asymmetry. C_Q is the size of eQVzz/h, for ⁶¹Ni, which has spin 3/2 and Q = +162 mb (Stone, IAEA, INDC(NDS)-0833, 2021). A site's number counts its element's sites in the structure's order. None is given as a value, since a gradient at Ni didn't settle.", "At Ni1, Vzz = +1.09 along a (towards a neighbouring Ni) and η = 0.69, so ⁶¹Ni has C_Q = 4.25 MHz and its NQR line at 2.29 MHz. A coarser mesh of k-points changes it by 7%.", "At Ni2, Vzz = −2.06 along a (towards a neighbouring Fe) and η = 0.38, so ⁶¹Ni has C_Q = 8.08 MHz and its NQR line at 4.14 MHz. A coarser mesh of k-points changes it by 5%.", "The gradient at Ni3 didn't settle, since its Vzz of about +0.27 changes by 0.10 on a coarser mesh of k-points.", "At Ni4, Vzz = −1.07 along b and η = 0.67, so ⁶¹Ni has C_Q = 4.18 MHz and its NQR line at 2.24 MHz. A coarser mesh of k-points changes it by 9%.", "At Ni5, Vzz = −0.98 towards a neighbouring Ni and η = 0.48, so ⁶¹Ni has C_Q = 3.84 MHz and its NQR line at 1.99 MHz. A coarser mesh of k-points changes it by 7%.", "At Ni6, Vzz = +0.92 at 80° to its shortest bond (to Ni) and η = 0.51, so ⁶¹Ni has C_Q = 3.60 MHz and its NQR line at 1.87 MHz. A coarser mesh of k-points changes it by 7%.", "At Ni7, Vzz = +1.56 at 84° to its shortest bond (to Fe) and η = 0.53, so ⁶¹Ni has C_Q = 6.09 MHz and its NQR line at 3.18 MHz.", "By Löwdin's projections, Ni1's d orbitals hold 8.82 electrons, and dxy + dx²−y² − (dxz + dyz)/2 − dz² is +0.04, with z along the axis of Vzz; Ni2's d orbitals hold 8.81 electrons, and dxy + dx²−y² − (dxz + dyz)/2 − dz² is −0.08, with z along the axis of Vzz; Ni7's d orbitals hold 8.81 electrons, and dxy + dx²−y² − (dxz + dyz)/2 − dz² is +0.05, with z along the axis of Vzz. These counts move charge from anions to cations, so they compare only between sites with like neighbours, and to about 0.03 electron. A positive imbalance makes Vzz more positive, but uneven p orbitals, which aren't counted, often outweigh it.", "Vzz at other sites: Fe1 −0.96, Fe2 −2.57.", "At another element's site that isn't called unsure, a coarser mesh of k-points may change the gradient by up to a quarter, or by 0.04 × 10²¹ V/m² where it is small.", "The remaining notes are on the crystal's structure and ground state.", "Another structure of this formula, one from Alexandria in space group P-6m2, lies 55 meV per atom below the crystal."]}, "run_times": {"this_property": ["r²SCAN single point with electric field gradients, 2 runs (16 atoms, spin-polarised): 3.3 min (490 k-points) and 5.3 min (1,152 k-points) on 16 vCPUs (AMD EPYC).", "r²SCAN single point (16 atoms, 490 k-points, spin-polarised): 3.2 min on 16 vCPUs (AMD EPYC).", "Together these used 3.2 vCPU-hours."]}}